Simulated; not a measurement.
{"formula": "MnF3", "space_group": "C2/c", "property": "effective masses", "method": {"name": "r²SCAN+U without spin–orbit coupling or phonons, as the bare bands' conductivity masses, averaged over each edge's carriers at 300 K", "program": "The DFT code and BoltzTraP2 26.3.1", "known_error": "We have no test on magnets, whose masses depend strongly on the functional and the U."}, "notes": ["A carrier's mass is the harmonic mean over directions.", "The distance to the next band is the least at one k-point, among the states within 0.1 eV of the edge.", "A density-of-states mass is that of one band with both spins which would hold as many carriers.", "The moments are held in their order, which a real crystal may have lost at 300 K. Another order, even of nearly the same energy, can halve or double a heavy mass.", "These masses can depend strongly on the U, and with the same U two codes differed by a quarter in one of our tests. Real carriers in such a crystal may hop as small polarons, which are left out.", "Coordinates of k are in the reciprocal axes of the conventional cell.", "The remaining notes are on the crystal's structure and ground state.", "In our tests on five chlorides and bromides, the gap in r²SCAN with a U was up to 1.5 eV too narrow. We have tested no fluoride, whose gap may be several eV too narrow.", "r²SCAN+U can choose the wrong magnetic order, or give one to a crystal that really has none."], "caution": "Some of these results are doubtful; see the notes after them.", "values": {"electron_mass_mₑ": 1.7, "electron_masses_by_direction_mₑ": {"at 6° from the normal to the bc plane": 0.85, "at 6° from c": 2.9, "along b": 4.3}, "electron_density_of_states_mass_mₑ": 1.6, "effective_density_of_conduction_states_at_300_K_per_cm3": 5.2e+19, "conduction_bottom_at": "zone-boundary point k = (1, 0, 0)", "distance_to_the_next_conduction_band_of_its_spin_eV": 1.52, "distance_to_the_conduction_bottom_of_the_other_spin_eV": 2.69, "hole_mass_mₑ": 2.6, "hole_masses_by_direction_mₑ": {"at 11° from the normal to the bc plane": 1.6, "at 11° from c": 3.3, "along b": 4.7}, "hole_density_of_states_mass_mₑ": 3.4, "effective_density_of_valence_states_at_300_K_per_cm3": 1.6e+20, "valence_top_at": "near k = (1, 0.19, 0)", "distance_to_the_next_valence_band_of_its_spin_eV": 0.89, "distance_to_the_valence_top_of_the_other_spin_eV": 2.56}, "structure": {"cell": {"a": 8.902, "b": 5.048, "c": 5.514, "beta": 125.23}, "sites": [["Mn", "4c", 0.25, 0.25, 0], ["F", "4e", 0, 0.6304, 0.25], ["F", "8f", 0.1929, 0.0378, 0.2606]], "relaxed_in": "r²SCAN+U (U = 1.7 eV on Mn)", "starting_structure": "a measured one from the Crystallography Open Database"}, "ground_state": {"method": "r²SCAN+U", "program": "dft", "energy_above_hull_meV_per_atom": 0, "magnetic_order": "ferromagnetic"}, "notes_on_the_results": {"notes": ["HSE06 puts the valence top at zone-boundary point k = (1, 0, 0), so the holes' masses may differ from these.", "The gap of these bands, 0.72 eV, is well under HSE06's, 2.38, but HSE06 can overstate the gaps of such compounds, so either may be the nearer."]}, "run_times": {"this_property": ["r²SCAN+U single point with band energies, 6 runs (8 atoms, 384 k-points, spin-polarised): from 10 s (bands at 150 k-points) to 22 s (bands at 320 k-points) on 16 vCPUs, summing to 91 s.", "BoltzTraP2, band interpolation and Boltzmann transport (8 atoms, 2 bands, 661 irreducible k-points): 9 s on 4 vCPUs (Intel Xeon).", "Together these used 25 vCPU-minutes."]}}